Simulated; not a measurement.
{"formula": "C3H2KN5O5", "space_group": "P2_1/c", "property": "spin–orbit splittings at the band edges", "method": {"name": "r²SCAN with spin–orbit coupling", "program": "dft", "known_error": "In our tests on 11 semiconductors with no atom heavier than tellurium, r²SCAN's split-off energies were typically 5% under the measured ones (in Carrier and Wei, arXiv:cond-mat/0403409), while its gaps are usually too narrow, and its spin splittings have had only one test against measurement (Sakano et al., arXiv:1205.3005)."}, "notes": ["The bands, and so the gap, were made self-consistent with spin–orbit coupling, with no atom moved.", "The crystal has an inversion, which with time reversal keeps every level twofold, so no band's spins are split.", "The remaining notes are on the crystal's structure and ground state.", "The gap in r²SCAN+rVV10 is typically 20 to 30% too narrow, by our tests."], "structure": {"cell": {"a": 10.255, "b": 7.328, "c": 9.668, "beta": 102.33}, "sites": [["K", "4e", 0.0964, 0.0997, 0.1911], ["C", "4e", 0.2203, 0.5305, 0.1083], ["C", "4e", 0.246, 0.5354, 0.2612], ["C", "4e", 0.3485, 0.6031, 0.4702], ["O", "4e", 0.0508, 0.7289, 0.098], ["O", "4e", 0.0936, 0.6374, 0.8991], ["O", "4e", 0.3081, 0.0617, 0.4177], ["O", "4e", 0.3518, 0.636, 0.3334], ["O", "4e", 0.4041, 0.1414, 0.6307], ["N", "4e", 0.1187, 0.6352, 0.0306], ["N", "4e", 0.1846, 0.0483, 0.8456], ["N", "4e", 0.2496, 0.0054, 0.9833], ["N", "4e", 0.3127, 0.0606, 0.5466], ["N", "4e", 0.4398, 0.6835, 0.57], ["H", "4e", 0.4519, 0.6432, 0.6718], ["H", "4e", 0.5143, 0.7551, 0.5409]], "relaxed_in": "r²SCAN+rVV10", "starting_structure": "a measured one from the Crystallography Open Database"}, "values": {"r²SCAN_gap_without_the_coupling_eV": 2.16, "r²SCAN_gap_with_the_coupling_eV": 2.16, "valence_top_at": "Γ", "conduction_bottom_at": "Γ", "valence_spin_splitting_meV": 0, "valence_spin_splitting_coefficient_α_eV_Å": 0, "conduction_spin_splitting_meV": 0, "conduction_spin_splitting_coefficient_α_eV_Å": 0}, "ground_state": {"method": "r²SCAN+rVV10", "program": "dft", "energy_above_hull_meV_per_atom": 577, "magnetic_order": "none"}, "notes_on_the_results": {"notes": ["Without the coupling, neither edge is a threefold level that lies clear of the other bands, so no split-off energy is given."]}, "run_times": {"this_property": ["r²SCAN single point, 2 runs (64 atoms): 12 s (18 k-points) and 19 s (54 k-points) on 16 vCPUs (AMD EPYC).", "r²SCAN single point with band energies, 2 runs (64 atoms, 18 k-points): 12 s (bands at 5 k-points) and 28 s (bands at 44 k-points) on 16 vCPUs (AMD EPYC).", "r²SCAN+SOC single point with band energies (64 atoms, 18 k-points, with a search for the band edges over many further k-points): 42 s on 16 vCPUs (AMD EPYC).", "Together these used 30 vCPU-minutes."]}}